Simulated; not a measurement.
{"formula": "Pd2Ga", "space_group": "Pnma", "property": "relaxed structure and ground state", "method": {"name": "r²SCAN", "program": "ABINIT 10.8.3", "in_general": "The crystal is relaxed with density functional theory in ABINIT, a plane-wave PAW code, using r²SCAN, a meta-GGA functional, with spin. DFT starts from a learned potential's guess (PET-MAD or PET-OMat) where that lies near the starting structure, and from the starting structure too where the guess goes far. A few collinear magnetic orders are tried wherever a moment survives, and the relaxation keeps the starting symmetry unless such an order lowers it. All this is at 0 K, for perfectly ordered crystals, without zero-point energy, spin–orbit coupling, a Hubbard U or long-range dispersion forces. ABINIT's PAW files are the JTH set, which was made with PBE."}, "structure": {"cell": {"a": 5.558, "b": 4.064, "c": 7.813}, "sites": [["Pd", "4c", 0.0408, 0.25, 0.2058], ["Pd", "4c", 0.1633, 0.25, 0.5659], ["Ga", "4c", 0.2072, 0.25, 0.8912]], "relaxed_in": "r²SCAN", "starting_structure": "a measured one from the Crystallography Open Database", "before_relaxation": {"space_group": "Pnma", "cell": {"a": 5.483, "b": 4.056, "c": 7.786}, "sites": [["Pd", "4c", 0.0429, 0.25, 0.2106], ["Pd", "4c", 0.1651, 0.25, 0.5666], ["Ga", "4c", 0.2016, 0.25, 0.8932]]}}, "values": {"volume_Å3_per_atom": 14.71, "density_g_per_cm3": 10.64, "formation_energy_eV_per_atom": -0.637, "band_gap_eV": 0.0, "magnetic_order": "none"}, "measured": ["Measured at 295 K: a = 5.483 Å, b = 4.056 Å and c = 7.786 Å (Kovnir et al., Zeitschrift für Kristallographie - New Crystal Structures 223, 7, 2008; COD 8102983). The relaxed volume is 1.9% larger. In the measured cell, the relaxed fractional coordinates put every atom within 0.04 Å of its measured place."], "notes_on_the_results": {"notes": ["Relaxed Pd₂Ga: space group Pnma, 12 atoms in the primitive cell, 14.71 Å³ per atom, 10.64 g/cm³", "Neighbours: Pd1 has 5 Ga (2 at 2.57, 1 at 2.63 and 2 at 2.86 Å) and 8 Pd at 2.83 to 2.98 Å. Pd2 has 5 Ga (3 at 2.55, 1 at 2.56 and 1 at 3.04 Å) and 8 Pd at 2.83 to 2.98 Å. Ga has 10 Pd at 2.55 to 3.04 Å. The shortest Ga–Ga distance is 3.51 Å.", "Formation energy: −0.637 eV per atom, from fcc Pd (space group Fm-3m, ferromagnetic in r²SCAN, unlike the real metal; the moments lower it by about 10 meV per atom) and α-Ga (space group Cmce).", "Magnetism: no moments. No lower state came from starting with parallel spins.", "Band gap (r²SCAN): none, so it is a metal. The density of states at the Fermi level, averaged over about 0.1 eV, is 0.40 per eV per atom."]}, "run_times": {"this_calculation": ["ABINIT, r²SCAN single point, 4 runs (12 atoms): from 4.0 min (36 k-points, spin-polarised, light settings) to 12 min (280 k-points) on 16 vCPUs, summing to 30 min.", "The learned potential PET-OMat, finite-difference Hessian to precondition DFT's relaxation, 2 runs (12 atoms): 7 to 9 s each on 4 vCPUs.", "ABINIT, r²SCAN relaxation, 2 runs (12 atoms, 2 steps): 7.3 min (120 k-points) and 21 min (280 k-points) on 16 vCPUs.", "ABINIT, r²SCAN single point with band energies (12 atoms, 240 k-points, bands at 137 k-points): 10 min on 16 vCPUs (AMD EPYC).", "Together these used 18 vCPU-hours."]}}